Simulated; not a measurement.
{"formula": "Nd3CuSnS7", "space_group": "P6_3", "property": "band gap", "method": {"name": "HSE06, without phonons or spin–orbit coupling, but for the values that name the coupling", "program": "our DFT code", "known_error": "In our tests on 80 compounds of Cu or Ag, HSE06 missed the measured gap by 0.35 eV on average, and was usually too narrow."}, "notes": ["HSE06's band edges were sought on its k-mesh, at points where the ground state's bands lie at or near their edges, and where its own levels pointed to a narrower gap. So a place that symmetry doesn't fix is usually taken from those bands, and is only rough.", "Real 4f levels can lie within the gap, and absorb light below it.", "Coordinates of k are in the reciprocal axes of the conventional cell.", "The remaining notes are on the crystal's structure and ground state.", "Nd is calculated as trivalent, with its 4f electrons held in the core, so their moment and levels are left out. Its PAW file is pslibrary's, regenerated with an added f projector that was set by agreement with VASP.", "The ground state's values with spin–orbit coupling are our DFT code's without it, plus the changes that VASP finds in r²SCAN, since our DFT code can't add it with our PAW files that hold 4f electrons in the core."], "structure": {"cell": {"a": 10.079, "c": 6.232}, "sites": [["Nd", "6c", 0.144, 0.3589, 0], ["Cu", "2a", 0, 0, 0.0827], ["Sn", "2b", "1/3", "2/3", 0.4294], ["S", "2b", "1/3", "2/3", 0.8096], ["S", "6c", 0.0875, 0.568, 0.26], ["S", "6c", 0.1054, 0.2545, 0.5607]], "relaxed_in": "r²SCAN", "starting_structure": "a calculated one from the Materials Project"}, "values": {"band_gap_eV": 2.75, "gap_type": "direct", "valence_top_at": "near k = (0, 0, 0.36)", "conduction_bottom_at": "near k = (0, 0, 0.36)", "least_direct_gap_eV": 2.75, "band_gap_with_spin_orbit_eV": 2.73, "least_direct_gap_with_spin_orbit_eV": 2.73}, "ground_state": {"method": "r²SCAN", "program": "our DFT code", "energy_above_hull_meV_per_atom": 0, "band_gap_eV": 2.03, "band_gap_with_spin_orbit_eV": 2.02, "magnetic_order_without_4f_moments": "none"}, "notes_on_the_results": {"notes": ["The gap with spin–orbit coupling is HSE06's, less the 0.02 eV that the coupling takes from the gap in VASP's r²SCAN on this structure. That is only an estimate. The least direct gap with it is estimated in the same way. The coupling can't be added in our DFT code, since our PAW files with 4f electrons in the core are only scalar-relativistic."]}, "run_times": {"this_property": ["Our DFT code, HSE06 single point with band energies (24 atoms, 36 k-points, bands at 4 k-points): 4.2 min on 32 vCPUs (AMD EPYC)."]}}